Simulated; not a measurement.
{"formula": "La4Rh2Au5", "space_group": "P2/m", "property": "plasma frequency and Fermi velocity", "method": {"name": "r²SCAN", "program": "The DFT code and BoltzTraP2 26.3.1", "known_error": "In our tests on 28 metals, its plasma frequencies missed the measured ones by 13% in the median and were mostly too high, most of all in the magnets Fe and FeSn, at 1.7 and 2.6 times the measured."}, "notes": ["BoltzTraP2 interpolated the bands from 4454 irreducible k-points. The sums over the Fermi surface are at 300 K, without spin–orbit coupling. The plasma frequency is Drude's, unscreened. All electrons are taken to have one mean free path λ, which isn't calculated. Correlations that make electrons heavier are left out."], "values": {"plasma_frequency_eV": 2.79, "rms_fermi_velocity_1e5_m_per_s": 4.11, "resistivity_times_mean_free_path_1e-16_ohm_m2": 28.3, "lowest_plasma_frequency_eV": 2.23, "highest_plasma_frequency_eV": 3.43, "resistivity_times_mean_free_path_along_best_axis_1e-16_ohm_m2": 21.2, "resistivity_times_mean_free_path_along_worst_axis_1e-16_ohm_m2": 37.6}, "structure": {"cell": {"a": 7.381, "b": 3.946, "c": 9.179, "beta": 92.68}, "sites": [["La", "2m", 0.2621, 0, 0.607], ["La", "2m", 0.2891, 0, 0.1531], ["Rh", "2n", 0.4553, 0.5, 0.3557], ["Au", "1b", 0, 0.5, 0], ["Au", "2n", 0.0746, 0.5, 0.3562], ["Au", "2n", 0.344, 0.5, 0.8859]], "relaxed_in": "r²SCAN", "starting_structure": "a calculated one from the Alexandria database"}, "ground_state": {"method": "r²SCAN", "program": "dft", "energy_above_hull_meV_per_atom": 19, "magnetic_order": "none"}, "notes_on_the_results": {"notes": ["The plasma frequency is 3.43 eV along b, 2.56 at 6° from [10−1] and 2.23 at 7° from [101], with a root mean square of 2.79. On their own k-mesh, these sums have 0.43 states per eV and atom at the Fermi level.", "The resistivity times λ is 21.2 × 10⁻¹⁶ Ω m² along b, 30.9 at 6° from [10−1] and 37.6 at 6° from [101], with a harmonic mean of 28.3."]}, "run_times": {"this_property": ["r²SCAN single point with band energies, 14 runs (11 atoms, 168 k-points): from 16 s (bands at 80 k-points) to 58 s (bands at 891 k-points) on 16 vCPUs (AMD EPYC), summing to 8.5 min.", "BoltzTraP2, band interpolation and Boltzmann transport, 4 runs (11 atoms): from 3 s (7 bands, 80 irreducible k-points) to 11 s (8 bands, 1,572 irreducible k-points) on 4 vCPUs (Intel Xeon), summing to 21 s.", "BoltzTraP2, band interpolation and Boltzmann transport (11 atoms, 8 bands, 4,454 irreducible k-points): 44 s on 32 vCPUs (AMD EPYC).", "Together these used 2.7 vCPU-hours."]}}